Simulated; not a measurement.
{"formula": "KBeInCl4", "space_group": "P2_1/m", "property": "orbital make-up of the electronic states", "method": {"name": "r²SCAN+rVV10, with Löwdin's projections of the states", "program": "our DFT code", "known_error": "In our tests on 61 crystals, our DFT code and VASP agreed within 0.05 eV on a centre and 1 point on a share nine times in ten, but another choice of orbitals often changes a share by 10 to 60% of itself, and typically moves a centre by 0.1 eV, or by 0.3 for an early metal's d and 0.7 for a metal's p."}, "notes": ["Our DFT code projects the states on free atoms' orbitals, made orthogonal by Löwdin's method, and our own script averages over energy, so counts and shares are approximate.", "A shell's centre is the mean energy of the middle 80% of its filled states, over all its element's atoms, and its marks are the means around their 10% and 90% points. Its count includes its share of the bonds, so a formally empty shell has one too.", "Energies are from the valence-band top, and states are counted down to −17 eV. A shell may have gaps between its marks, so its centre is a mean and needn't be a level. Weight in a distant band can pull a mark far out, and the centre too.", "The shares of the highest filled and the lowest empty state are means over any states that are degenerate with them. Those within 0.3 eV can differ, since a flatter band nearby can outweigh that state.", "The rest of the states lies in shells that aren't named, such as most elements' outer s, or in no orbital, as between the atoms. Most metals' empty p shells aren't projected on, so their neighbours' counts and shares take in part of that weight.", "These states are calculated without spin–orbit coupling, which would split In 5p.", "The remaining notes are on the crystal's structure and ground state.", "The gap of a halide in r²SCAN+rVV10 is typically 25 to 35% too narrow, by our tests."], "structure": {"cell": {"a": 6.345, "b": 6.669, "c": 8.917, "beta": 109.44}, "sites": [["K", "2e", 0.2049, 0.25, 0.0261], ["Be", "2e", 0.8241, 0.25, 0.2251], ["In", "2e", 0.315, 0.25, 0.5831], ["Cl", "2e", 0.5978, 0.25, 0.3383], ["Cl", "2e", 0.677, 0.25, 0.9839], ["Cl", "4f", -0.0257, 0.5064, 0.712]], "relaxed_in": "r²SCAN+rVV10", "starting_structure": "a calculated one from the Alexandria database"}, "values": {"filled_shells": {"K 3p": {"electrons_per_atom": 6.0, "centre_eV": -12.34, "lower_mark_eV": -12.4, "upper_mark_eV": -12.3}, "In 5s": {"electrons_per_atom": 1.9, "centre_eV": -1.61, "lower_mark_eV": -4.3, "upper_mark_eV": -0.1}, "In 5p": {"electrons_per_atom": 0.7, "centre_eV": null, "lower_mark_eV": null, "upper_mark_eV": -1.4}, "Cl 3p": {"electrons_per_atom": 5.5, "centre_eV": -2.47, "lower_mark_eV": -4.2, "upper_mark_eV": -1.4}}, "shares_within_0.3_eV_of_the_valence_band_top_percent": {"In 5s": 55, "Cl 3p": 41, "In 5p": 2, "the rest": 2}, "shares_within_0.3_eV_of_the_conduction_band_bottom_percent": {"In 5p": 76, "Cl 3p": 6, "In 5s": 1, "the rest": 17}, "shares_of_the_highest_filled_state_percent": {"In 5s": 53, "Cl 3p": 43, "In 5p": 1, "the rest": 2}, "shares_of_the_lowest_empty_state_percent": {"In 5p": 68, "Cl 3p": 3, "In 5s": 2, "the rest": 28}}, "ground_state": {"method": "r²SCAN+rVV10", "program": "our DFT code", "energy_above_hull_meV_per_atom": 0, "magnetic_order": "none"}, "notes_on_the_results": {"notes": ["Part of In 5p lies far down, among the s bands, which pull its lower mark down to −14.9 eV, and can pull its centre too, which comes out at −4.61 eV, so neither is given as a value.", "The highest energy at which K 3p holds most of the states is −12.25 eV, and the next band begins 7.20 eV above that."]}, "run_times": {"this_property": ["Our DFT code, r²SCAN+rVV10 single point with density of states (14 atoms, 60 k-points, 630-point k-mesh for the density of states): 21 s on 16 vCPUs (AMD EPYC)."]}}